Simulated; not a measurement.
{"formula": "RbFeHfTe3", "space_group": "P-1", "property": "Mössbauer parameters", "of": {"nucleus": "57Fe"}, "method": {"name": "r²SCAN+rVV10", "program": "dft", "known_error": ""}, "notes": ["The parameters are for atoms at rest. Velocities are for the γ ray of 14.41 keV. The splitting has the sign of eQVzz, for the excited level's tabulated quadrupole moment Q of +160 mb (Stone, IAEA, INDC(NDS)-0833, 2021). A site's number counts its element's sites in the structure's order.", "The isomer shift is against α-iron, at room temperature, from the density at the nucleus by a straight line that is fitted to the measured shifts of 37 sites. A negative field opposes the moment. The field isn't given as a value for a crystal with a gap, or with O, S, F, Cl or Br, since in high-spin iron(III) salts the functional gives only about 55% of the measured one, and in high-spin iron(II) salts the orbital and dipolar parts, which are left out, can cancel most of it.", "Spin–orbit coupling is left out, which can move the gradients at and beside Hf and Te. In our tests it moved some heavy elements' by next to nothing, and Bi's in Bi₂Se₃ by over half.", "The gradients are those of the magnetic state, whose order, uneven filling of the orbitals or slight distortion can give a site a gradient or an asymmetry that the structure's symmetry forbids.", "The remaining notes are on the crystal's structure and ground state.", "r²SCAN's large moments can open a gap in a chalcogenide or pnictide of Fe, Co or Ni that is really a metal, as FeSe is, though a real gap may also be over twice as wide.", "r²SCAN+rVV10 can choose the wrong magnetic order, or give one to a crystal that really has none.", "r²SCAN puts the magnetic metals Cr, Fe and Co too low in energy beside many of their compounds, so this crystal's energy above the hull may be too high."], "caution": "The crystal's structure or ground state is in some doubt; see the notes after the results.", "values": {"sites": {"Fe1": {"isomer_shift_mm_per_s": 0.6, "quadrupole_splitting_mm_per_s": -0.95, "Vzz_1e21_V_per_m2": -5.68, "asymmetry": 0.06, "Vzz_axis": "at 14° to its shortest bond (to Te)", "contact_hyperfine_field_T": null, "spin_moment_in_atomic_sphere_μB": 2.9}, "Fe2": {"isomer_shift_mm_per_s": 0.57, "quadrupole_splitting_mm_per_s": 0.67, "Vzz_1e21_V_per_m2": 3.83, "asymmetry": 0.59, "Vzz_axis": "at 46° to its shortest bond (to Fe)", "contact_hyperfine_field_T": null, "spin_moment_in_atomic_sphere_μB": 2.99}}, "mean_isomer_shift_mm_per_s": 0.59}, "structure": {"cell": {"a": 8.17, "b": 10.397, "c": 10.471, "alpha": 67.34, "beta": 89.43, "gamma": 67.19}, "sites": [["Rb", "2i", 0.2388, 0.2599, 0.2602], ["Rb", "2i", 0.2599, 0.7309, 0.7512], ["Fe", "2i", 0.1959, 0.4, 0.6139], ["Fe", "2i", 0.361, 0.5727, 0.4114], ["Hf", "2i", 0.0486, 0.1879, 0.8392], ["Hf", "2i", 0.4777, 0.7946, 0.1764], ["Te", "2i", 0.0211, 0.7069, 0.4602], ["Te", "2i", 0.1089, 0.0269, 0.1463], ["Te", "2i", 0.1808, 0.3934, 0.8672], ["Te", "2i", 0.3131, 0.6074, 0.1459], ["Te", "2i", 0.3986, 0.9628, 0.8621], ["Te", "2i", 0.4968, 0.2624, 0.5351]], "relaxed_in": "r²SCAN+rVV10", "starting_structure": "a calculated one from the Alexandria database"}, "ground_state": {"method": "r²SCAN+rVV10", "program": "dft", "energy_above_hull_meV_per_atom": 27, "magnetic_order": "antiferromagnetic"}, "notes_on_the_results": {"notes": ["At Fe1 the calculation gives a contact hyperfine field of −11.9 T.", "At Fe2 the calculation gives a contact hyperfine field of −15.9 T.", "By Löwdin's projections, Fe1's d orbitals hold 6.71 electrons, and dxy + dx²−y² − (dxz + dyz)/2 − dz² is −0.24, with z along the axis of Vzz; Fe2's d orbitals hold 6.69 electrons, and dxy + dx²−y² − (dxz + dyz)/2 − dz² is +0.15, with z along the axis of Vzz. These counts move charge from anions to cations, so they compare only between sites with like neighbours, and to about 0.03 electron. A positive imbalance makes Vzz more positive, but uneven p orbitals, which aren't counted, often outweigh it.", "The remaining notes are on the crystal's structure and ground state.", "The crystal's relaxation began in space group P2_1/m with 12 atoms in the primitive cell, and didn't keep that symmetry.", "The ground state's band edges weren't searched for again with spin–orbit coupling, so its gap with that may be too wide."]}, "run_times": {"this_property": ["r²SCAN+rVV10 single point with electric field gradients (48 atoms, 96 k-points, spin-polarised): 20 min on 32 vCPUs (AMD EPYC).", "r²SCAN+rVV10 single point (48 atoms, 96 k-points, spin-polarised): 17 min on 32 vCPUs (AMD EPYC).", "Together these used 20 vCPU-hours."]}}